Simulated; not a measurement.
{"reaction": "[As(C₄H₃O₆)(OH)₃]⁻ ⇌ [As(C₄H₂O₆)(OH)₃]²⁻ + H⁺", "what": "Loss of a proton from As(V) with 1 × L-tartrate, at a net charge of −1", "ligand": {"name": "L-tartrate", "as_a_neutral_molecule": "C₄H₆O₆", "SMILES_without_its_movable_protons,_and_with_its_donors_numbered": "[O-:2]C(=[O:3])[C@H]([O-:1])[C@@H]([O-:6])C([O-:4])=[O:5]"}, "about": "An equilibrium in water at 25 °C and infinite dilution, of the sort that decides what wet etches, cleans and polishes dissolve and keep in solution. A complex here has one central atom, and is given in its lowest form found, with whatever number of bound waters that has. Ions and ligands are crossed to fill series, so many of these species would really precipitate, polymerise or react further, or form too slowly to be seen, and none of that is considered.", "series": ["Loss of a proton from M(V) with 1 × L-tartrate, at a net charge of −1", "Loss of a proton from As(V) with 1 × L, at a net charge of −1", "Loss of a proton from As(V) with n × L-tartrate, at a net charge of −1", "Loss of a proton from As(V) with 1 × L-tartrate, at a net charge of q"], "method": {"solvent": "There are two models of the water, both inside a continuum. The fuller one gives each solute 12 explicit outer waters, beyond any that are bound to its centre. The other has no outer waters. The continuum has no hydrogen bonds, and hydrates small or highly charged ions too weakly, so without outer waters a reaction that neutralises charge is often too favourable by many powers of ten.", "structures": "The learned potential OrbMol-v2, with a cheap continuum and corrections from DFT, searched the number of bound waters, the donors, the protons' places, the shape and the conformation. The lowest forms were then relaxed in B3LYP-D4 by PySCF, in C-PCM water with SMD's radii, with def2-SVP on H to F, def2-TZVP on heavier atoms (less the main groups' f functions), and diffuse functions on N, chalcogens and halogens. They were ranked by their free energy in ωB97M-V, the main method, less 8 kJ/mol for each bound water, which is our estimate of its gain from outer waters. The lowest was given outer waters, as were any close second and any likely form with one or two more bound waters, which may last only among outer ones. The lowest of those was then taken, by that method and the potential's vibrations, or by DFT's own where those were in doubt. It's used in every method. The model with no outer waters uses the form from which that cluster was begun, which needn't be its own lowest. Except under its clusters, a species is described below as it is with no outer waters.", "outer_waters": "The learned potential searched about 250 arrangements of the outer waters on that form, and B3LYP-D4 relaxed the whole of the likeliest cluster in which the solute keeps its protons and ligands. Its vibrations are from one-sided differences of DFT's forces, less the potential's estimate of their anharmonic error. A solute X has the chemical potential of X(H₂O)₁₂, less that of (H₂O)₁₂ at a twelfth of the liquid's concentration. One minimum so stands for the liquid's many arrangements. Bound waters may come off as it relaxes, which leaves more than 12 outer ones, and those further ones are subtracted at water's own chemical potential. The solute's conformation isn't searched again among the waters, so it may keep an inner hydrogen bond that they would really open. A free ligand, or an ion with only water's ligands, usually has the mean of two or three independent searches. Any CCSD(T) value with outer waters is ωB97M-V's, plus what CCSD(T) changes in the reaction without them, in which each proton is for this counted as H₃O⁺ less H₂O. There is none if a species has another form among the waters.", "free_energies": "All methods share the terms for nuclear motion: a rigid rotor with B3LYP-D4's unscaled harmonic vibrations, from differences of its forces, with Grimme's free-rotor entropy for modes under about 100 cm⁻¹. Small imaginary wavenumbers, which waters' nearly free turns often give, count as real. The terms include the spin's multiplicity and the symmetry number, which for a complex and its clusters is that of its donors on the nearest ideal polyhedron, halved if it's chiral and its ligand isn't. A linear complex has the whole molecule's, if that is larger. Other forms, conformers and orbital degeneracy aren't counted. Solutes are at 1 mol/L, and water is the pure liquid.", "energies": "Final energies are single points by PySCF, in the def2-TZVPD basis with density fitting, in SMD's continuum of water at 25 °C, with SMD18's radii for Br and I and at least 2 Å for each metal. Elements past Kr have def2's scalar-relativistic core potentials, and there is no other relativity, no spin–orbit coupling and no counterpoise correction. The second continuum is C-PCM, with 1.2 times the van der Waals radii (1.32 Å for H, and at least 2.4 Å for metals) and no surface tensions. The values in a vacuum are on the same structures. There most ions with two or more negative charges don't bind their last electrons, which only the basis holds in. CCSD(T) is a composite estimate of its basis limit in a vacuum, with ωB97M-V's solvation energy added: Hartree–Fock in quadruple zeta, MP2's correlation extrapolated from triple and quadruple zeta (both by PySCF), and Psi4's DLPNO-CCSD(T) less its local MP2 in triple zeta, with its normal cut-offs, but for a tight one on pairs and looser ones on triples. The bases are jun-cc-pV(n+d)Z for H, B to F and Al to Cl, cc-pwCVnZ for the d block, and aug-cc-pwCVnZ less its highest diffuse shell for the heavier p block, with core potentials from Cu on. The d block's outer cores and the heavier p block's d shells are correlated, and other cores are frozen. On 14 small reactions of ours, the local approximation was 0.014 eV (0.6% of their mean size) from canonical CCSD(T) on average, and at most 0.04 eV (3%), and bound every complex a little too weakly.", "water": "With outer waters, a water molecule's chemical potential is the step from (H₂O)₁₂ to (H₂O)₁₃, by the means of about 16 searches of each. Without them, it's that of one molecule in the continuum, at 55.34 mol/L.", "protons": "With outer waters, the proton's chemical potential is calculated, as the step from (H₂O)₁₂ to H⁺(H₂O)₁₂. Without them it isn't calculated: its hydration free energy is −1112.5 kJ/mol, which Tissandier and colleagues derived from measurements (as given by Kelly, Cramer and Truhlar, J. Phys. Chem. B 111, 408).", "properties": "Charges, spins and Wiberg's bond orders are of ωB97M-V's orbitals in SMD, in intrinsic atomic orbitals that are built on the free atoms' Hartree–Fock orbitals. The frontier levels are that calculation's too, where the lowest empty one is often a diffuse state, and the dipole is about the centre of mass.", "tests": "Of 464 species that were searched again with twice the starts, 13 came out over 14 kJ/mol lower with outer waters, which is 2.5 powers of ten in a constant, and 13 as much higher. The largest fall was 25 kJ/mol. Of 925 searches of outer waters on ions that had several, 1 ended over 25 kJ/mol above their middle one, or the lower of two. Such a stray is left out, but wouldn't be noticed in a complex with a ligand, which nearly always has only one. In 189 reactions with no outer waters, ωB97M-V/def2-QZVPPD was 2.9 kJ/mol from the main method on average (4.2% of their free energies' mean size). In 189 reactions with no outer waters, ωB97M-V by Psi4 was 0.9 kJ/mol from the main method on average (1.3% of their free energies' mean size).", "runs": "The runs below include those on rival forms, whose warnings needn't apply to the forms that are used."}, "results": [{"model": "with 12 outer waters", "equation": "[As(C₄H₃O₆)(OH)₃]⁻ ⇌ [As(C₄H₂O₆)(OH)₃]²⁻ + H⁺", "known_error": "Against 183 pKa values of complexes and oxoacids that were measured, or follow from measured constants, ωB97M-V's values with 12 outer waters were 1.6 powers of ten off on average (26% of their mean size), with a mean error of −0.3. The other methods' average misses were: PBE0-D3(BJ) 2.2, r²SCAN-D4 2.6, CCSD(T) 2.1 (on 81). Between like-charged cases that differ only in the ion or the ligand, the 1548 changes were off by 55% of their measured mean size, and 90% of the 1221 of a power of ten or more had the right sign. Within one oxidation state, the 563 changes were off by 80% of their measured mean size, and 85% of the 362 of a power of ten or more had the right sign. The check of ωB97M-V, whose marks were 2 powers of ten, 50% and 85%, was missed. For the 29 with this case's charges, the mean error was +0.0, with a standard deviation of 1.6. For the 3 with this ion, the mean error was +1.3. For the 9 with this ligand, the mean error was −1.7, with a standard deviation of 3.1.", "scatter": "Independent searches of one solute's outer waters scatter by about 6 kJ/mol, which here is a standard deviation of about 1.4 in the value.", "pKa": {"ωB97M-V": 2.8, "PBE0-D3(BJ)": 1.7, "r²SCAN-D4": 2.0, "CCSD(T)": 3.4}, "agreement": "The 4 methods agree in sign, and span 1.7, or 61% of ωB97M-V's value. They share the structures and the model of the water, whose errors aren't in that spread."}, {"model": "with no outer waters", "equation": "[As(C₄H₃O₆)(OH)₃]⁻ ⇌ [As(C₄H₂O₆)(OH)₃]²⁻ + H⁺", "known_error": "Against 184 pKa values of complexes and oxoacids that were measured, or follow from measured constants, ωB97M-V's values with no outer waters were 3.7 powers of ten off on average (61% of their mean size), with a mean error of −1.6. The other methods' average misses were: PBE0-D3(BJ) 3.7, r²SCAN-D4 3.6, LC-ωPBE-D3(BJ) 3.8, CCSD(T) 4.3 (on 98). Between like-charged cases that differ only in the ion or the ligand, the 1583 changes were off by 91% of their measured mean size, and 87% of the 1256 of a power of ten or more had the right sign. Within one oxidation state, the 564 changes were off by 118% of their measured mean size, and 85% of the 363 of a power of ten or more had the right sign. The check of ωB97M-V, whose marks were 2 powers of ten, 50% and 85%, was missed. For the 29 with this case's charges, the mean error was +2.8, with a standard deviation of 2.9. For the 3 with this ion, the mean error was +4.9. For the 9 with this ligand, the mean error was −3.4, with a standard deviation of 1.5.", "pKa": {"ωB97M-V": 4.1, "PBE0-D3(BJ)": 6.7, "r²SCAN-D4": 5.4, "LC-ωPBE-D3(BJ)": 6.7, "CCSD(T)": 6.3}, "agreement": "The 5 methods agree in sign, and span 2.6, or 63% of ωB97M-V's value. They share the structures and the model of the water, whose errors aren't in that spread.", "in_another_continuum": {"ωB97M-V in C-PCM": 6.9}}], "free_energy's_parts_kJ_per_mol": {"ωB97M-V energy in a vacuum": 1708.5, "ωB97M-V SMD solvation": -522.1, "the protons' cited hydration": -1112.5, "B3LYP-D4 nuclear motion, with spin and symmetry": -50.6, "total with no outer waters": 23.3, "ωB97M-V change to the model with outer waters": -7.2, "total with 12 outer waters": 16.1}, "species": [{"species": "[As(C₄H₃O₆)(OH)₃]⁻", "spin": "singlet", "coordination_number": 6, "shape": "octahedral", "opposite_each_other": ["OH and alcohol O of C₄H₃O₆", "OH and alcohol O of C₄H₃O₆", "OH and carboxyl O of C₄H₃O₆"], "bonds_to_the_centre": [{"donor": "alcohol O of C₄H₃O₆", "B3LYP-D4_lengths_Å": [1.866, 1.893], "ωB97M-V_bond_orders": [0.58, 0.55]}, {"donor": "carboxyl O of C₄H₃O₆", "B3LYP-D4_lengths_Å": [2.004], "ωB97M-V_bond_orders": [0.42]}, {"donor": "OH", "B3LYP-D4_lengths_Å": [1.8, 1.804, 1.825], "ωB97M-V_bond_orders": [0.68, 0.68, 0.64]}], "ωB97M-V_charges_e": {"As": 2.06, "C₄H₃O₆": -1.74, "OH, on average": -0.44}, "the_ligands'_movable_protons_are_on": {"carboxyl O": 1}, "most_positive_proton": {"on": "O", "ωB97M-V_charge_e": 0.413, "B3LYP-D4_bond_length_Å": 0.972}, "ωB97M-V_levels_eV": {"highest filled": -9.742, "lowest empty": 0.674}, "ωB97M-V_dipole_D": 9.42, "ωB97M-V_SMD_solvation_energy_kJ_per_mol": -268.6, "CCSD_T1_diagnostic": 0.0155, "B3LYP-D4_zero_point_energy_kJ_per_mol": 325.4, "symmetry_number": 1, "searched": {"relaxations by the learned potential": 264, "constitutions ranked by DFT": 32, "forms that DFT began to relax": 9}, "other_forms": [{"form": "[As(C₄H₄O₆)(OH)₄]⁻", "spin": "singlet", "shape": "octahedral", "donors": {"alcohol O of C₄H₄O₆": 2, "OH": 4}, "the_ligands'_movable_protons_are_on": {"carboxyl O": 2}, "free_energy_above_it_with_no_outer_waters_kJ_per_mol": {"ωB97M-V": 17.1, "PBE0-D3(BJ)": 11.1, "r²SCAN-D4": 10.2, "LC-ωPBE-D3(BJ)": 17.5}}], "B3LYP-D4_harmonic_wavenumbers_cm⁻¹": "86 104 120 139 188 199 222 232 240 251 294 300 304 314 330 350 383 426 471 500 542 585 602 614 635 640 685 759 772 791 881 907 935 976 1008 1014 1055 1074 1098 1222 1240 1281 1295 1313 1335 1368 1720 1758 3095 3158 3283 3765 3767 3772", "B3LYP-D4_atoms_Å": "As 0.000 0.000 0.000; O 0.400 -0.247 1.948; C 0.950 0.839 2.424; O 1.402 0.947 3.557; C 0.988 1.949 1.359; O -0.167 1.767 0.574; C 2.170 1.620 0.402; O 1.847 0.379 -0.165; C 2.299 2.721 -0.658; O 1.693 2.528 -1.819; O 2.929 3.743 -0.444; H 1.039 2.954 1.793; H 3.123 1.568 0.951; O 0.342 -1.760 -0.164; O -0.109 0.392 -1.779; O -1.772 -0.192 0.276; H 1.142 1.699 -1.849; H 0.269 -2.000 -1.103; H -1.029 0.583 -2.026; H -2.031 -1.096 0.034", "forms_compared_with_outer_waters": {"about": "Each is from its own search, and as DFT left it. Their free energies are by ωB97M-V and the learned potential's vibrations, and are unsure by about 10 kJ/mol. ", "forms": [{"form": "[As(C₄H₃O₆)(OH)₃]⁻", "spin": "singlet", "shape": "octahedral", "donors": {"carboxyl O of C₄H₃O₆": 1, "alcohol O of C₄H₃O₆": 2, "OH": 3}, "the_ligands'_movable_protons_are_on": {"carboxyl O": 1}, "free_energy_kJ_per_mol": 0}, {"form": "[As(C₄H₄O₆)(OH)₄]⁻", "spin": "singlet", "shape": "octahedral", "donors": {"alcohol O of C₄H₄O₆": 2, "OH": 4}, "the_ligands'_movable_protons_are_on": {"carboxyl O": 2}, "free_energy_kJ_per_mol": 12}]}, "its_clusters_with_outer_waters": [{"hydrogen_bonds_given_to_the_outer_waters": 3, "hydrogen_bonds_taken_from_them": 7, "ωB97M-V_charge_on_them_e": -0.16, "B3LYP-D4_bonds_to_the_centre_Å": {"alcohol O of C₄H₃O₆": [1.874, 1.908], "carboxyl O of C₄H₃O₆": [1.991], "OH": [1.795, 1.8, 1.815]}, "ωB97M-V_chemical_potential_less_that_with_no_outer_waters_kJ_per_mol": 2.5}], "the_first_cluster's_B3LYP-D4_atoms_Å": "As 0.000 0.000 0.000; O 0.191 0.444 1.932; C 0.908 1.528 2.080; O 1.286 1.964 3.159; C 1.246 2.154 0.716; O 0.144 1.865 -0.108; C 2.410 1.327 0.105; O 1.908 0.019 -0.005; C 2.799 1.905 -1.261; O 2.264 1.342 -2.336; O 3.563 2.847 -1.364; H 1.449 3.229 0.777; H 3.301 1.351 0.751; O 0.038 -1.722 0.506; O 0.089 -0.255 -1.795; O -1.784 0.202 0.122; H 1.566 0.654 -2.135; H -0.180 -2.296 -0.263; H -0.686 0.167 -2.273; H -2.260 -0.592 -0.232; O -2.316 -2.548 1.919; H -1.444 -2.288 1.552; H -2.654 -1.710 2.304; O -3.225 2.445 -0.371; H -2.646 1.659 -0.216; H -2.773 2.925 -1.087; O -1.002 3.306 -2.154; H -0.346 3.381 -2.887; H -0.509 2.868 -1.425; O 3.032 -1.459 2.057; H 2.355 -1.518 2.747; H 2.589 -0.969 1.328; O -3.003 0.114 2.627; H -2.548 0.286 1.772; H -3.930 0.342 2.462; O 0.878 3.140 -4.207; H 0.389 2.498 -4.774; H 1.484 2.584 -3.684; O -2.017 3.691 1.855; H -2.510 3.305 1.096; H -2.683 4.188 2.352; O -3.175 -2.014 -0.712; H -3.055 -2.351 0.205; H -2.457 -2.439 -1.229; O -4.309 0.238 -2.055; H -4.030 -0.548 -1.540; H -4.211 0.986 -1.435; O -0.805 -2.865 -1.913; H -0.402 -2.019 -2.206; H -0.433 -3.562 -2.474; O -1.863 0.902 -3.192; H -2.761 0.637 -2.880; H -1.707 1.810 -2.832; O -0.677 1.308 -5.624; H -1.186 1.047 -4.819; H -0.186 0.513 -5.881"}, {"species": "[As(C₄H₂O₆)(OH)₃]²⁻", "spin": "singlet", "coordination_number": 6, "shape": "octahedral", "opposite_each_other": ["OH and alcohol O of C₄H₂O₆", "OH and alcohol O of C₄H₂O₆", "OH and carboxyl O of C₄H₂O₆"], "bonds_to_the_centre": [{"donor": "alcohol O of C₄H₂O₆", "B3LYP-D4_lengths_Å": [1.866, 1.873], "ωB97M-V_bond_orders": [0.59, 0.57]}, {"donor": "carboxyl O of C₄H₂O₆", "B3LYP-D4_lengths_Å": [2.11], "ωB97M-V_bond_orders": [0.34]}, {"donor": "OH", "B3LYP-D4_lengths_Å": [1.796, 1.797, 1.809], "ωB97M-V_bond_orders": [0.69, 0.68, 0.67]}], "ωB97M-V_charges_e": {"As": 2.06, "C₄H₂O₆": -2.64, "OH, on average": -0.47}, "most_positive_proton": {"on": "O", "ωB97M-V_charge_e": 0.409, "B3LYP-D4_bond_length_Å": 0.971}, "ωB97M-V_levels_eV": {"highest filled": -9.187, "lowest empty": 0.796}, "ωB97M-V_dipole_D": 9.28, "ωB97M-V_SMD_solvation_energy_kJ_per_mol": -790.7, "CCSD_T1_diagnostic": 0.016, "B3LYP-D4_zero_point_energy_kJ_per_mol": 293.1, "symmetry_number": 1, "searched": {"relaxations by the learned potential": 264, "constitutions ranked by DFT": 32, "forms that DFT began to relax": 9}, "other_forms": [{"form": "[As(C₄H₃O₆)(OH)₄]²⁻", "spin": "singlet", "shape": "octahedral", "donors": {"carboxyl O of C₄H₃O₆": 1, "alcohol O of C₄H₃O₆": 1, "OH": 4}, "the_ligands'_movable_protons_are_on": {"alcohol O": 1}, "free_energy_above_it_with_no_outer_waters_kJ_per_mol": {"ωB97M-V": 2.5, "PBE0-D3(BJ)": 2.3, "r²SCAN-D4": 1.2, "LC-ωPBE-D3(BJ)": 4.7}}, {"form": "[AsO(C₄H₃O₆)(OH)₂]²⁻", "spin": "singlet", "shape": "trigonal bipyramidal", "donors": {"carboxyl O of C₄H₃O₆": 1, "alcohol O of C₄H₃O₆": 1, "OH": 2, "O": 1}, "the_ligands'_movable_protons_are_on": {"alcohol O": 1}, "free_energy_above_it_with_no_outer_waters_kJ_per_mol": {"ωB97M-V": 11.2, "PBE0-D3(BJ)": 8.8, "r²SCAN-D4": 14.4, "LC-ωPBE-D3(BJ)": 11.3}}], "B3LYP-D4_harmonic_wavenumbers_cm⁻¹": "71 111 123 139 159 173 208 214 235 255 291 301 307 320 349 390 415 476 495 555 595 603 626 638 647 650 686 768 793 883 921 940 986 1008 1026 1069 1084 1217 1245 1247 1292 1314 1346 1422 1591 1682 3084 3150 3359 3772 3774", "B3LYP-D4_atoms_Å": "As 0.000 0.000 0.000; O -1.925 0.183 -0.844; C -2.682 0.810 -0.001; O -3.900 0.961 -0.119; C -1.876 1.309 1.210; O -0.592 1.625 0.718; C -1.649 0.101 2.157; O -0.934 -0.839 1.381; C -0.857 0.557 3.409; O -1.518 1.161 4.291; O 0.380 0.312 3.448; H -2.344 2.168 1.705; H -2.609 -0.335 2.473; O 0.134 -1.616 -0.775; O 0.682 0.793 -1.476; O 1.549 0.003 0.909; H 0.561 -1.515 -1.641; H 0.554 1.753 -1.405; H 1.283 0.048 1.862", "forms_compared_with_outer_waters": {"about": "Each is from its own search, and as DFT left it. Their free energies are by ωB97M-V and the learned potential's vibrations, and are unsure by about 10 kJ/mol. ", "forms": [{"form": "[As(C₄H₂O₆)(OH)₃]²⁻", "spin": "singlet", "shape": "octahedral", "donors": {"carboxyl O of C₄H₂O₆": 1, "alcohol O of C₄H₂O₆": 2, "OH": 3}, "free_energy_kJ_per_mol": 0}, {"form": "[As(C₄H₃O₆)(OH)₄]²⁻", "spin": "singlet", "shape": "octahedral", "donors": {"carboxyl O of C₄H₃O₆": 1, "alcohol O of C₄H₃O₆": 1, "OH": 4}, "the_ligands'_movable_protons_are_on": {"alcohol O": 1}, "free_energy_kJ_per_mol": 10}]}, "its_clusters_with_outer_waters": [{"hydrogen_bonds_given_to_the_outer_waters": 2, "hydrogen_bonds_taken_from_them": 10, "ωB97M-V_charge_on_them_e": -0.49, "B3LYP-D4_bonds_to_the_centre_Å": {"alcohol O of C₄H₂O₆": [1.885, 1.892], "carboxyl O of C₄H₂O₆": [2.03], "OH": [1.783, 1.793, 1.811]}, "ωB97M-V_chemical_potential_less_that_with_no_outer_waters_kJ_per_mol": -11.8}], "the_first_cluster's_B3LYP-D4_atoms_Å": "As 0.000 0.000 0.000; O -1.839 0.520 -0.684; C -2.554 1.015 0.291; O -3.746 1.287 0.208; C -1.710 1.173 1.567; O -0.404 1.460 1.122; C -1.589 -0.222 2.231; O -0.989 -1.027 1.244; C -0.709 -0.104 3.495; O -1.250 0.402 4.514; O 0.490 -0.489 3.420; H -2.096 1.950 2.236; H -2.576 -0.625 2.502; O -0.059 -1.394 -1.110; O 0.748 1.078 -1.223; O 1.544 -0.394 0.861; H 0.801 -1.490 -1.597; H 1.470 1.646 -0.835; H 1.308 -0.479 1.820; O -2.005 0.032 -3.527; H -2.061 0.190 -2.566; H -1.041 0.076 -3.713; O 2.844 2.510 -0.265; H 2.579 2.601 0.684; H 3.429 1.729 -0.302; O -0.571 -3.720 1.541; H -0.936 -3.954 0.661; H -0.709 -2.745 1.565; O 2.440 1.116 4.383; H 1.773 0.443 4.090; H 3.287 0.646 4.414; O 3.797 -0.201 -0.610; H 4.571 -0.622 -0.208; H 3.063 -0.314 0.041; O 1.738 2.789 2.242; H 0.927 2.315 1.951; H 2.088 2.243 2.980; O -3.834 1.312 4.531; H -2.907 0.969 4.519; H -4.075 1.337 5.469; O -1.546 -3.696 -1.105; H -1.037 -2.851 -1.148; H -1.139 -4.265 -1.775; O 0.807 0.343 -3.842; H 0.803 0.700 -2.921; H 1.314 -0.482 -3.729; O 2.124 -3.232 0.866; H 1.219 -3.522 1.119; H 2.015 -2.268 0.755; O 0.450 1.475 6.425; H -0.186 1.067 5.791; H 1.287 1.457 5.924; O 2.314 -1.691 -2.441; H 2.948 -1.212 -1.855; H 2.605 -2.615 -2.433"}], "run_times": ["a search by a learned potential (OrbMol-v2, with a cheap continuum), with single points and forces by B3LYP-D4 in C-PCM water in PySCF, 2 runs (25 to 26 atoms): 463 to 743 s each on 16 vCPUs (AMD EPYC).", "relaxation of the likeliest forms by B3LYP-D4 in C-PCM water, in PySCF, 2 runs (22 to 23 atoms): 589 to 680 s each on 8 vCPUs (AMD EPYC).", "a search by a learned potential (OrbMol-v2, with a cheap continuum), with single points by B3LYP-D4 in C-PCM water in PySCF (3 atoms): 18 s on 8 vCPUs (AMD EPYC).", "relaxation of the likeliest forms by B3LYP-D4 in C-PCM water, in PySCF (3 atoms): 17 s on 4 vCPUs (AMD EPYC).", "vibrations by B3LYP-D4 in C-PCM water, in PySCF (3 atoms): 5 s on 4 vCPUs (AMD EPYC).", "def2-TZVPD single points in PySCF, in four functionals in SMD water, and in ωB97M-V also in C-PCM and a vacuum, 7 runs (3 to 20 atoms): 11 to 1,235 s each on 4 vCPUs (AMD EPYC, Intel Xeon).", "def2-TZVPD single points in PySCF, in four functionals in SMD water, and in ωB97M-V also in C-PCM and a vacuum, 2 runs (22 to 23 atoms): 706 to 819 s each on 8 vCPUs (AMD EPYC, Intel Xeon).", "vibrations by B3LYP-D4 in C-PCM water, in PySCF, 5 runs (19 to 23 atoms): 461 to 857 s each on 16 vCPUs (AMD EPYC, Intel Xeon).", "a search of outer waters by a learned potential (OrbMol-v2, with a cheap continuum), 4 runs (55 to 59 atoms): 891 to 1,556 s each on 32 vCPUs (AMD EPYC, Intel Xeon).", "relaxation with outer waters by B3LYP-D4 in C-PCM water, in PySCF, 2 runs (55 to 56 atoms): 1,340 to 1,366 s each on 16 vCPUs (AMD EPYC).", "def2-TZVPD single points in PySCF, in three functionals in SMD water, 4 runs (55 to 59 atoms): 1,013 to 1,883 s each on 32 vCPUs (AMD EPYC, Intel Xeon).", "relaxation with outer waters by B3LYP-D4 in C-PCM water, in PySCF, 2 runs (58 to 59 atoms): 1,077 to 3,909 s each on 32 vCPUs (AMD EPYC, Intel Xeon).", "vibrations with outer waters by B3LYP-D4 in C-PCM water, in PySCF, 6 runs (55 to 56 atoms): 1,928 to 3,432 s each on 32 vCPUs (AMD EPYC, Intel Xeon)."]}